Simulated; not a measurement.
{"formula": "VW2Cr", "space_group": "Fm-3m", "property": "Bader charges", "method": {"name": "r²SCAN, with Bader's analysis of the density", "program": "our DFT code", "known_error": "In our tests on over 100 crystals, our DFT code's and VASP's mean charges of an element differed by 0.01 e in the median, and by about 0.3 e at most, in perchlorates, where our DFT code's match a calculation with all the electrons."}, "notes": ["A Bader charge is not an oxidation state: in a salt it's usually smaller, and in an alloy it also counts how the atoms share the space.", "Our own script averages the atoms' charges, and gives any maximum of the density on a bond between two like atoms of a non-metal or metalloid to those atoms.", "Electrons between the atoms, as in an electride, count as an atom's unless the density has a maximum there.", "The values leave out spin–orbit coupling.", "The remaining notes are on the crystal's structure and ground state.", "r²SCAN puts the magnetic metals Cr, Fe and Co too low in energy beside many of their compounds, so one that has been made can seem unstable, most of all where that element is among its competing phases."], "structure": {"cell": {"a": 6.074}, "sites": [["V", "4a", 0, 0, 0], ["W", "8c", 0.25, 0.25, 0.25], ["Cr", "4b", 0.5, 0.5, 0.5]], "relaxed_in": "r²SCAN", "starting_structure": "a calculated one from the Alexandria database"}, "values": {"mean_charges_e": {"V": 0.73, "W": -0.48, "Cr": 0.24}, "mean_basin_volumes_Å3": {"V": 9.9, "W": 17.6, "Cr": 11.0}}, "ground_state": {"method": "r²SCAN", "program": "our DFT code", "energy_above_hull_meV_per_atom": 92, "magnetic_order": "none"}, "run_times": {"this_property": ["Our DFT code, r²SCAN single point with Bader charges (4 atoms, 16×16×16 k-mesh): 18 s on 4 vCPUs (Intel Xeon)."]}}